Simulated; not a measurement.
{"property": "core-level binding energies and their shifts (XPS)", "molecule": "SiMe3(NH2)", "molecule_name": "aminotrimethylsilane", "structure_from": "One conformer of a single free molecule, which r²SCAN+rVV10 in our DFT code relaxed from the learned potential OrbMol's. Some such vapours are largely dimers, and some of these compounds may never have been made.", "series": ["Core levels of trimethylsilyl compounds, Me3SiX, as free molecules, changing the group X"], "definition": "A binding energy is the energy that takes one electron out of that atom's core shell, with the other electrons relaxed and the nuclei held, as in the main line of an X-ray photoelectron spectrum (XPS). It counts from the vacuum level. A shift is this line less the other, so that a positive one is a higher binding energy. Its initial-state part is the change in the depth of the shell's Kohn–Sham level without a hole, and its final-state part is the rest, which is negative where the hole is better screened. Satellites, multiplets and vibrations are left out.", "method": "Plane-wave PAW DFT in VASP 6.6.1, in r²SCAN, HSE06, RPBE and PBEsol, all on that one structure, with a cutoff of 450 eV, real-space projectors, Gaussian smearing of 0.05 eV and a cube 15 Å wide, with the Coulomb kernel cut off. The PAW files are Si_GW, C, H and N_GW. Each energy is the difference of two self-consistent total energies, with and without the hole (ΔSCF). The hole is spherical and has no spin, and the rest of the core is frozen. The runs have no spin. The electron leaves the molecule. With a hole the bands' fillings are held, with few or no empty bands, so VASP's warnings of too few bands and of their order are expected. The energy is minimised until a step gains under 3 meV, or for at most 40 steps (twice, if those still gain over 30), in PBEsol from the ground state's orbitals, and then in each other functional from the last one's. That aims at the state which grows out of the ground state, though where the hole pulls an empty level down, electrons can drift into it. Charges are Bader's, from critic2, and count the hole's own. They're only a rough guide to a shift, since a hole makes its atom's basin swell, and the border between two atoms of one element moves easily.", "scale": "The calculation gives only differences, so each functional is made to match one measured line of each element, which no shift depends on: Si 2p3/2 at 107.1 eV in SiH4 gas (our estimate from the 107.3 eV that Ozaki et al., 2016 give for Si 2p, which we take for the doublet's centre); C 1s at 290.84 eV in CH4 gas (as given by Wang and Chong, 2025); N 1s at 405.52 eV in NH3 gas (as given by Jana and Herbert, 2023).", "known_errors": "Our lab check was on free molecules. r²SCAN missed 90 measured shifts between two gases or two atoms of one by 0.14 eV on average, or 7% of their mean size (HSE06 by 0.16 eV, RPBE by 0.21 eV and PBEsol by 0.17 eV), and by 0.8 at most, and had the right sign in 86 of the 86 of 0.2 eV or more. That met our own marks. On the molecules by which we chose the PAW files, r²SCAN's shifts differed on average from those of all-electron PySCF, whose whole core relaxes, by 0.18 eV for Si (7%; 6 molecules; 0.11 eV in the final-state part alone), 0.05 eV for C (1%; 10 molecules; 0.03 eV in the final-state part alone) and 0.04 eV for N (1%; 8 molecules; 0.02 eV in the final-state part alone). A line also depends on its structure: bonds 0.02 Å shorter moved one molecule's Hf 4f by 0.22 eV.", "second_code": "PySCF repeated the shifts on the same structures, also with a spherical hole that has no spin, but always in the line's own shell, and with the whole core relaxed. Its r²SCAN has all electrons, scalar relativity (X2C), and Dyall's triple-zeta basis, with its core functions on the hole's atom. That missed 84 of our check's measured shifts by 0.14 eV on average, or 7%, where VASP's r²SCAN missed them by 0.13. Its CCSD(T) correlates the valence of a Hartree–Fock state, in which our own script holds the hole as a fixed potential. It has no relativity, and def2-TZVP, which is uncontracted on the hole's atom. That missed 59 of our check's measured shifts by 0.07 eV on average, or 3%, where VASP's r²SCAN missed them by 0.10.", "lines": [{"line": "Si 2p3/2", "atom": "Si1", "which_is": "Si bonded to N and 3 C", "atoms_like_it_with_itself": 1, "bond_lengths_ang": {"N": [1.73], "C": [1.87, 1.87, 1.88]}, "binding_energy_eV": {"r²SCAN": 106.03, "HSE06": 106.06, "RPBE": 105.96, "PBEsol": 106.04}, "shifts": [{"from": "free SiH4's Si bonded to 4 H", "eV": {"r²SCAN": -1.07, "HSE06": -1.04, "RPBE": -1.14, "PBEsol": -1.06}, "initial-state_part_in_r²SCAN_eV": -0.61, "final-state_part_in_r²SCAN_eV": -0.46}], "that_shift_in_PySCF": {"eV": {"r²SCAN": -1.17, "CCSD(T)": -1.07}}, "in_r²SCAN": {"bader_charge_without_and_with_the_hole_e": [2.88, 2.2]}}, {"line": "C 1s", "atom": "C2", "which_is": "C bonded to 3 H and Si", "atoms_like_it_with_itself": 3, "bond_lengths_ang": {"H": [1.09, 1.09, 1.09], "Si": [1.87]}, "binding_energy_eV": {"r²SCAN": 289.75, "HSE06": 289.77, "RPBE": 289.73, "PBEsol": 289.81}, "shifts": [{"from": "free CH4's C bonded to 4 H", "eV": {"r²SCAN": -1.1, "HSE06": -1.07, "RPBE": -1.11, "PBEsol": -1.03}, "initial-state_part_in_r²SCAN_eV": -0.29, "final-state_part_in_r²SCAN_eV": -0.81}], "that_shift_in_PySCF": {"eV": {"r²SCAN": -1.11, "CCSD(T)": -1.1}}, "in_r²SCAN": {"bader_charge_without_and_with_the_hole_e": [-0.74, -1.41], "range_of_the_like_atoms'_initial-state_shifts_from_this_one_eV": [-0.06, 0.0]}}, {"line": "N 1s", "atom": "N3", "which_is": "N bonded to 2 H and Si", "atoms_like_it_with_itself": 1, "bond_lengths_ang": {"H": [1.01, 1.01], "Si": [1.73]}, "binding_energy_eV": {"r²SCAN": 404.08, "HSE06": 404.09, "RPBE": 404.01, "PBEsol": 404.11}, "shifts": [{"from": "free NH3's N bonded to 3 H", "eV": {"r²SCAN": -1.44, "HSE06": -1.43, "RPBE": -1.51, "PBEsol": -1.41}, "initial-state_part_in_r²SCAN_eV": -0.41, "final-state_part_in_r²SCAN_eV": -1.03}], "that_shift_in_PySCF": {"eV": {"r²SCAN": -1.46, "CCSD(T)": -1.37}}, "in_r²SCAN": {"bader_charge_without_and_with_the_hole_e": [-1.6, -1.4]}}], "agreement_of_the_functionals": {"shifts_whose_sign_they_agree_on": 3, "shifts_whose_sign_they_disagree_on": 0, "their_mean_span": "0.09 eV, or 7% of the shifts' mean size"}, "structure": {"about": "In Å. The atoms with lines are numbered.", "atoms": ["Si1 0.00 0.00 0.00", "C2 -1.43 1.09 -0.50", "N3 -0.45 -1.63 -0.37", "C 0.37 0.30 1.81", "H -0.49 0.07 2.44", "H 1.20 -0.33 2.16", "H 0.65 1.34 2.00", "C 1.53 0.37 -0.99", "H 1.89 1.39 -0.80", "H 1.34 0.27 -2.06", "H 2.35 -0.31 -0.74", "H -2.34 0.82 0.04", "H -1.22 2.14 -0.29", "H -1.64 1.00 -1.57", "H 0.24 -2.36 -0.32", "H -1.35 -1.98 -0.06"]}, "run_times": ["a molecule's ground state and core hole in PySCF, in r²SCAN, 3 runs (16 atoms): 126 to 171 s each on 16 vCPUs (AMD EPYC).", "a molecule's ground state and core hole in PySCF, in CCSD(T), 3 runs (16 atoms): 771 to 1,169 s each on 16 vCPUs (AMD EPYC, Intel Xeon)."]}